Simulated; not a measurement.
{"formula": "Zn2TaN3", "space_group": "Cmc2_1", "property": "point defect", "of": {"defect": "Ta on Zn's site"}, "method": {"name": "r²SCAN supercell at one k-point, searched from several starting structures in PBEsol, relaxed in VASP, given its energies by single points in our DFT code, corrected for its size, and set against HSE06's band edges", "program": "VASP 6.6.1 for the supercells' structures, with our DFT code for their energies, our DFT code for the band edges and the permittivity, and pydefect 0.10.1 for the correction", "known_error": "This sort of defect wasn't checked systematically, but donors' levels deeper than 0.1 eV were 0.4 eV from measured ones on average, and anion vacancies' 0.6 eV; formation energies were 0.5 eV off for Schottky and Frenkel pairs, nearly all in halides, and a like calculation of neutral oxygen vacancies was 0.8 eV off. All those tests but the oxygen vacancies' had VASP's energies for the supercells, and not our DFT code's. The cells weren't relaxed again in our DFT code, which would usually change the energies only slightly. A capture's relaxation and emission peak are more sensitive to that."}, "notes": ["Charges from +3 to −1 were calculated, in a supercell of 72 atoms whose images lie 9.8 Å apart. There, at one mean-value k-point, away from Γ, VASP relaxed 17 defect structures with PBEsol, and then, with r²SCAN, the best at each charge that the defect held. A relaxation stops, often at its first step in the second functional, once it is predicted to gain under 4 meV more in the first or 8 meV in the second, and that gain is counted. One that runs out of steps may have up to 50 meV left. The size correction (after Kumagai and Oba) uses a static permittivity of 11.3 to 12.6 by axis.", "Where Ta has a partly filled d or f shell, its levels are less sure, since r²SCAN misplaces such a shell.", "The remaining notes are on the crystal's structure and ground state.", "The gap in r²SCAN is typically 20 to 30% too narrow, by our tests."], "caution": "Some of these results are doubtful; see the notes after them.", "structure": {"cell": {"a": 9.798, "b": 5.733, "c": 5.376}, "sites": [["Zn", "8b", 0.1721, 0.1616, 0], ["Ta", "4a", 0, 0.3298, 0.4902], ["N", "4a", 0, 0.3462, 0.8588], ["N", "8b", 0.1596, 0.1699, 0.3776]], "relaxed_in": "r²SCAN", "starting_structure": "a calculated one from the Materials Project"}, "values": {"host_band_gap_eV": 3.5, "stable_charges": [3, 2, 1, 0, -1], "transition_levels": [{"charges": "+3/+2", "above_valence_band_eV": 2.03, "below_conduction_band_eV": 1.47}, {"charges": "+2/+1", "above_valence_band_eV": 2.08, "below_conduction_band_eV": 1.42}, {"charges": "+1/0", "above_valence_band_eV": null, "below_conduction_band_eV": null}, {"charges": "0/-1", "above_valence_band_eV": 3.37, "below_conduction_band_eV": 0.13}], "formation_energy_with_fermi_level_at_valence_band_top_eV": {"+3": -3.81, "+2": -1.78, "+1": 0.3, "0": null, "-1": 6.75}, "formation_energy_with_fermi_level_in_mid_gap_eV": 1.44, "growth_for_these_energies": {"chemical_potentials_from_elements_at_0_K_eV": {"Ta": -2.47, "Zn": 0.0}, "in_equilibrium_with": ["elemental Zn", "solid Ta₃N₅ from the Materials Project"]}, "unpaired_electrons": {"+3": 0, "+2": 1, "+1": 0, "0": null, "-1": 0}, "capture_of_a_carrier": {"charge_before": 2, "captures": "hole", "zero_phonon_line_eV": 2.03, "relaxation_energy_eV": 0.75, "mean_phonon_energy_meV": 59, "huang_rhys_factor": null, "classical_barrier_to_nonradiative_capture_eV": null, "emission_peak_if_radiative_eV": 1.28, "emission_width_at_300_K_eV": 0.55}}, "ground_state": {"method": "r²SCAN", "program": "our DFT code", "energy_above_hull_meV_per_atom": 0, "magnetic_order": "none"}, "notes_on_the_results": {"notes": ["Aligned by the mean electrostatic potential, HSE06's valence-band top lies 0.60 eV below r²SCAN's, and its conduction-band bottom 0.25 eV above r²SCAN's, whose gap is 2.65 eV with the supercell's settings. These values leave out spin–orbit coupling, which narrows the ground state's gap by 0.04 eV. Unless it is said below, a deep level stays put while those edges move, so its depth changes by that edge's shift.", "The formation energies and levels are from single points in our DFT code with r²SCAN, at the same k-point, on the structures that VASP relaxed: the perfect cell's and the defect's at charges of +3, +2, +1, 0 and −1. The elements' energies are our DFT code's too, as the chemical potentials are. The structures, the spins, the orbitals that decide which states count and the relaxation that follows a capture are VASP's. So are r²SCAN's own gap and band edges above.", "At a charge of +3, it has 4 N at 1.94 to 2.00 Å, where Zn had 4 N at 2.01 to 2.13 Å. At a charge of +2, with one unpaired electron and 60% of the atoms' spin on three Ta, it has 4 N at 1.95 to 2.03 Å, where Zn had 4 N at 2.01 to 2.13 Å. At a charge of +1, it has 4 N at 1.97 to 2.05 Å, where Zn had 4 N at 2.01 to 2.13 Å. At a charge of 0, with one unpaired electron and 62% of the atoms' spin on two Ta, it has 4 N at 1.98 to 2.12 Å, where Zn had 4 N at 2.01 to 2.13 Å. At a charge of −1, it has 4 N at 1.97 to 2.19 Å, where Zn had 4 N at 2.01 to 2.13 Å.", "By these energies the crystal can't form from N₂ at 1000 K and 1 bar (−1.03 eV for N), so the growth that needs the least of that gas is taken, whether or not it is the best.", "At a charge of +2 the defect can capture a hole from the valence-band top, which frees 2.03 eV. The atoms then move, by 2.9 amu^½ Å in mass-weighted distance, and give 0.75 eV to phonons, so the emission peaks at 1.28 eV. Of that relaxation, 0.14 eV is the correction for the cell's size, mostly for the ions' polarisation beyond it. The motion and its forces are only those within the cell. By the forces that set off that motion, the phonons' mean energy is 59 meV. That makes the band 0.50 eV wide at half its height in the cold, and 0.55 eV at 300 K. The classical barrier to capture and the Huang–Rhys factor are too sensitive to the small forces that were left on the initial structure to be given. Any error in HSE06's gap passes into these energies. Stiff modes rule the phonons' mean energy, so a Huang–Rhys factor made from it would be a lower bound. In our tests in GaN, this method's emission peaks were 0.15 to 0.9 eV too low.", "With the Fermi level near enough to the valence-band top its energy is below zero, so it would form until it had pushed the Fermi level back.", "The size correction reaches 1.7 eV, so the energy at a charge of +3 is less sure. The level (0/−1) lies inside r²SCAN's own conduction band, and would leave the gap if it moved with that edge to HSE06's. The charge +2 is stable by only 0.02 eV, which is within this method's error, so it may not be stable at all. Only the nearest neighbours are listed, so longer bonds may be left out. HSE06 often makes so wide a gap too narrow, by a few tenths of an eV or, in the widest, by over 2 eV, so levels may lie further from one edge or both than is given, and one just inside the true gap may be missed. The edges' error also passes into the formation energies of charged states, and of those with a shallow or localised carrier.", "At some charges this defect may be lower with a carrier that traps itself beside it, since such a trap wasn't sought at every charge. So the values that this is likeliest to change aren't given, and the others are for the structures that were found."]}, "run_times": {"this_property": ["Our DFT code, r²SCAN single point, 7 runs: from 10 s (12 atoms, 72 k-points) to 99 s (72 atoms, 1 k-point, spin-polarised, charged cell) on 4 vCPUs, summing to 6.1 min.", "Our DFT code, HSE06 single point with band energies (12 atoms, 64 k-points, bands at 2 k-points): 38 s on 16 vCPUs (AMD EPYC).", "Our DFT code, r²SCAN single point with band energies (12 atoms, 126 k-points, bands at 4 k-points): 13 s on 4 vCPUs (AMD EPYC).", "Our DFT code, r²SCAN DFPT Γ-point phonons, permittivity and Born charges with their ground state (12 atoms, 90 k-points, further k-points of its own for the field's response): 39 s on 16 vCPUs (Intel Xeon).", "pydefect, finite-size charge corrections, 20 runs: 2 to 3 s each on 4 vCPUs (AMD EPYC), summing to 46 s.", "Its runs, timed or not, include those on the perfect crystal, and any on an element, but not those behind its hull of competing phases."]}}